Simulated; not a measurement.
{"formula": "RbF", "space_group": "Fm-3m", "property": "the optical frequencies, with the atoms that move in each", "method": {"name": "lattice dynamics at Γ, starting from the crystal as relaxed in AM05", "program": "VASP 6.6.1", "run_in": "AM05", "as_run": ["VASP calculated the vibrations at Γ from displacements in AM05, for the relaxed crystal."], "in_general": "The harmonic frequencies at the zone centre of the primitive cell are calculated in the ground state's own method and magnetic order, for a metal or an insulator. They leave out the longitudinal shift, anharmonicity and the rest of the zone, so they can't show that a crystal is stable. Against 15 or more crystals' measurements, r²SCAN's and HSE06's highest frequency was typically 2 or 3% off, more if soft. Our DFT code gives the force constants, or VASP the forces on displaced atoms, from which our own scripts take them. The scripts impose the crystal's symmetry and the acoustic sum rule, and find the modes."}, "notes": ["VASP calculated the vibrations at Γ from displacements in AM05, for the relaxed crystal."], "values": {"lowest_optical_vibration_at_Γ_in_cm⁻¹": 131, "highest_vibration_at_Γ_without_the_longitudinal_shift_in_cm⁻¹": 131}, "structure": {"cell": {"a": 5.69}, "sites": [["Rb", "4a", 0, 0, 0], ["F", "4b", 0.5, 0.5, 0.5]], "relaxed_in": "AM05", "starting_structure": "a measured one from the Crystallography Open Database"}, "notes_on_the_results": {"notes": ["Optical vibrations at Γ in cm⁻¹: 131 (×3). Its kinetic energy is 82% F and 18% Rb. In a polar crystal these are the transverse frequencies.", "Each element's frequency in cm⁻¹, if one of its atoms moved in every primitive cell, all in step, with the other atoms held, as a root mean square over sites and directions: Rb 56 and F 119. The root mean square of all the frequencies at Γ, with the three acoustic ones as zero, is 93 cm⁻¹."]}, "run_times": {"this_calculation": ["VASP, AM05 forces in one displaced cell for Γ phonons, 2 runs (2 atoms, 6×6×6 k-mesh): 22 to 24 s each on 16 vCPUs (AMD EPYC)."]}}